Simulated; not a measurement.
{"formula": "Nb3CrMn2", "space_group": "P4/mmm", "property": "magnetocrystalline anisotropy and orbital moments", "method": {"name": "r²SCAN with spin–orbit coupling, in the projected form, by second variation, summed by tetrahedra", "program": "dft", "known_error": "On 20 ferromagnetic metals in our tests, given their measured structures and orders, it had the measured easy direction for 16 and the anisotropy constant within a factor of two for 10, but another order can reverse its sign. r²SCAN has no unique form for spins that can tilt. On 60 random magnets with small cells, in the DFT code but with smearing, older PAW data and coarser k-meshes, the spin–orbit part in its multicollinear form, which we trust less, differed from the projected form's by a median of 21%, and had the other sign for 6. In the projected form, second variation came within 10% of self-consistent runs for 56 of the 58 of those that had both."}, "notes": ["The anisotropy is for 0 K, and includes the dipolar energy. We haven't tested the orbital moments against measurements.", "An element's sites are numbered as they come in the structure.", "The remaining notes are on the crystal's structure and ground state.", "r²SCAN can give a metal moments that are too large, or that the real one lacks, and can choose the wrong order."], "caution": "Some of these results are doubtful; see the notes after them.", "values": {"anisotropy_constant_MJ_per_m3": -0.11, "anisotropy_energy_meV_per_magnetic_atom": -0.058, "easy_plane_at_right_angles_to": "c", "direction_is_clear_of_the_k_point_error": false, "spin_magnetisation_T": 0.1, "orbital_moments_μB": {"spins along c": {"Nb1": -0.005, "Nb2": -0.007, "Cr": -0.006, "Mn": 0.007}, "spins along a": {"Nb1": -0.005, "Nb2": -0.008, "Cr": -0.004, "Mn": 0.007}}}, "structure": {"cell": {"a": 3.066, "c": 9.221}, "sites": [["Nb", "1a", 0, 0, 0], ["Nb", "2g", 0, 0, 0.3307], ["Cr", "1d", 0.5, 0.5, 0.5], ["Mn", "2h", 0.5, 0.5, 0.1644]], "relaxed_in": "r²SCAN", "starting_structure": "a calculated one from the Alexandria database"}, "ground_state": {"method": "r²SCAN", "program": "dft", "energy_above_hull_meV_per_atom": null, "magnetic_order": "ferromagnetic"}, "notes_on_the_results": {"notes": ["Spin–orbit coupling is added to the collinear state by second variation. In r²SCAN the spin moments within atomic spheres are Nb1 −0.13, Nb2 −0.25, Cr 1.03, Mn 0.29 μB.", "The spins come out lying in the plane at right angles to c. Along c they cost 0.058 meV per magnetic atom more, so K = −0.107 MJ/m³, to within about 0.060 from the k-points and how they are summed. K is too near its error, so which direction is easier isn't settled.", "In meV per magnetic atom, the energy along a less that along c is made of −0.118 from spin–orbit coupling in second variation with smearing, +0.064 from removing the smearing and −0.004 from the dipolar fields between the atoms (without a sample's shape). Half the change in each element's spin–orbit energy is Nb −0.115, Cr −0.011, Mn +0.012. That splits what two elements cause together equally between them, and would add up to the first part if second order were exact. The shares leave out what removing the smearing adds, so they are at best a rough guide to which element causes the anisotropy.", "Orbital moments are means over a site's atoms, projected on orthogonalised (Löwdin) atomic orbitals, in second variation, and positive where parallel to the atom's spin.", "The anisotropy field 2|K|/M would be 2.62 T, but no field, magnetic hardness or energy product is given as a value, since K's sign isn't settled.", "The dipolar part is summed over the spin density of the run without spin–orbit coupling. It leaves out each atom's field on itself, taking an atom to be all the points that lie nearest to it.", "In its projected form, r²SCAN sees the spin density only along the direction that is being tested, so a tilt of the spins away from that direction has no exchange field.", "The finest k-mesh has 3,456 points. The directions' energies are summed on it by tetrahedra, which have no smearing but converge more slowly with the k-mesh. The density, the spin and orbital moments and the elements' shares have a Gaussian smearing of 0.1 eV. The PAW data and the cutoff, of 528 eV, are the defaults of the DFT code.", "The remaining notes are on the crystal's structure and ground state.", "The energy above the hull isn't given."]}, "run_times": {"this_property": ["r²SCAN single point (6 atoms, 432 k-points, spin-polarised): 14 s on 4 vCPUs (Intel Xeon).", "NumPy and SciPy, dipolar sum over the spin density: 2 s on 4 vCPUs (Intel Xeon).", "r²SCAN single point with force-theorem magnetic anisotropy, continued from the converged state (6 atoms, 432 k-points, 3,456-point k-mesh for the non-self-consistent bands, spin-polarised): 1.9 min on 4 vCPUs (Intel Xeon).", "Together these used 8.8 vCPU-minutes."]}}